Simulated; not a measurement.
{"formula": "CuWO4", "space_group": "P-1", "property": "a calculation that gave no result", "of": {"calculation": "a search for hops corrected by DFT", "settings": {"ion": "O", "by": "vacancy", "directions": 3}}, "method": {"name": "a search for hops corrected by DFT, for the crystal as relaxed in r²SCAN", "program": "UPET 0.3.1, and the DFT code"}, "notes": ["The remaining notes are on the crystal's structure and ground state.", "r²SCAN can choose the wrong magnetic order, or give one to a crystal that really has none."], "caution": "The crystal's structure or ground state is in some doubt; see the notes after the results.", "structure": {"cell": {"a": 4.72, "b": 4.874, "c": 5.874, "alpha": 87.78, "beta": 82.03, "gamma": 86.96}, "sites": [["Cu", "2i", 0.0065, 0.2476, 0.3447], ["W", "2i", 0.4779, 0.2551, 0.8279], ["O", "2i", 0.2348, 0.9036, 0.3806], ["O", "2i", 0.2491, 0.4297, 0.649], ["O", "2i", 0.2832, 0.9485, 0.911], ["O", "2i", 0.2858, 0.4289, 0.1206]], "relaxed_in": "r²SCAN", "starting_structure": "a measured one from the Crystallography Open Database"}, "ground_state": {"method": "r²SCAN", "program": "dft", "energy_above_hull_meV_per_atom": 4, "magnetic_order": "antiferromagnetic"}, "notes_on_the_results": {"notes": ["No barrier is given for O by vacancies in all three directions, since DFT didn't settle the saddle in 10 steps from the learned potential's structure. The search ran in the learned potential PET-OMat, in a supercell of 96 atoms that repeats every 10.4 Å, with the crystal's lattice held. The vacancy is made by removing O²⁻, against a uniform background charge. As the potential relaxes it in this supercell, without DFT, the vacancy is lowest at O3. It is 0.23 eV higher at O2, 0.45 eV higher at O1 and 0.50 eV higher at O4. In r²SCAN, O3 is the lowest, and O4 is 0.73 eV higher, O2 is 0.83 eV higher and O1 is 1.27 eV higher. Energies are counted from the vacancy's lowest form, and the potential's values, in the same supercell, are in brackets. Those values and all of the potential's other figures below come from structures that the potential relaxed and DFT didn't. The vacancy's hops calculated in r²SCAN are one from O4 to O4, of 2.42 Å, with its saddle at 0.78 eV (0.88); one from O3 to O4, of 2.69 Å, at 1.07 eV (1.27); one from O2 to O2, of 2.84 Å, at 1.56 eV (1.01); one from O2 to O1, of 2.84 Å, at 2.00 eV (1.10); one from O4 to O2, of 2.76 Å, at 2.92 eV (1.93); one from O2 to O1, of 2.90 Å, at 3.10 eV (1.86). DFT's steps broke off before they had settled the saddle at 1.56 eV, so that energy is only the last step's, and is no result. The potential's own energies, on structures that it relaxed and DFT didn't, give 1.86 eV in this supercell. DFT has no energy for the saddle that limits the path, so none of its figures counts as a value. In the supercell the potential has 1.01 eV for the saddle that limits its own easiest path, and on the same structures, with no atom moved, a second potential, MACE-MPA-0, has 1.04 eV.", "The remaining notes are on the crystal's structure and ground state.", "Without a U, the gap in r²SCAN of a compound with moments on an open d shell can be several times too narrow."]}, "run_times": {"this_calculation": ["The learned potential PET-OMat, relaxations and nudged elastic bands for a vacancy's hops, then single points of the smaller cell in MACE-MPA-0 (95 atoms, at least 24 paths, minima and saddles relaxed again with 287 atoms): 17 min on 16 vCPUs (Intel Xeon).", "The learned potential PET-OMat, finite-difference Hessian to precondition DFT's steps, 10 runs (95 atoms): 54 s to 1.8 min each on 4 vCPUs, summing to 13 min.", "r²SCAN single point, 47 runs (95 atoms, 1 k-point, spin-polarised, charged cell): 20 to 50 s each on 16 vCPUs, summing to 21 min.", "Together these used 11 vCPU-hours."]}}